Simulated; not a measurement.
{"step": "Hf(CpH)Cl* → HfCl* + CpH*", "abbreviations": {"CpH": "cyclopentadiene, C5H6"}, "face": "HfN(100)", "about": "Part of a network of reactions for the thermal atomic layer deposition of HfN on itself. The slab was cut from the crystal at rev-vdW-DF2's lattice (a = 4.529 Å), and is 6.9 Å thick, with its lowest 50% of atoms held and Hf and N outermost. In rev-vdW-DF2 it had the lowest surface energy of 6 endings with the film's own formula, of 6 low-index faces that aren't polar, each in its smallest cell. In rev-vdW-DF2's tests of this slab with Cl, CO and an adatom, a finer k-mesh than the energies' moved an energy of adsorption by up to 0.02 eV (1.1%), a wider cell (where the site was the same) by 0.01 eV (0.6%), and more held layers by 0.07 eV (3.0%), where the percentages are of those energies' mean size. Its low work function can bring the program's warning of density in the vacuum, but 7.5 Å more vacuum moved the energies of NH₃, NH₂ and Br by at most 0.001 eV (0.1% of their binding). Vibrations are taken on a rigid slab, so by the reduced mass the stretch of a bond to one of its N, other than H's, can be a quarter or more too low.", "method": "Plane-wave PAW DFT in our DFT code. rev-vdW-DF2 made the structures and vibrations, from starts that learned potentials proposed, and r²SCAN+rVV10, optB88-vdW and RPBE are single points on those structures. optB88-vdW is close kin to rev-vdW-DF2, so their agreement shows little, and RPBE has no dispersion, so it binds large fragments too weakly. A star marks what is adsorbed. Each fragment is alone in its cell on a clean face, where a film that grows is crowded and rough. Energies are electronic, with no zero-point energy unless they say so. The slab is Hf40N40, with its lowest 40 atoms held, in a cell of 1.03 nm² by 25 Å, with a dipole correction. Its k-mesh is 2×2 shifted for structures and 3×3 for energies, which are extrapolated from a Gaussian smearing of 0.2 eV. Each energy had a search for lower electronic states. rev-vdW-DF2's also tested for a magnet, and the other methods have spin only where it found one. Wavenumbers are with the slab held still, so by the reduced mass the stretch of a bond to one of its atoms is too low, by up to about half where that atom is much the lighter. Reactants and products are each at their lowest found, and apart, from runs that aren't among those timed here. Atoms count as bonded within 1.22 times the sum of their covalent radii plus 0.1 Å, and hollows of different stacking aren't told apart.", "search": "The learned potential PET-MAD began 32 scans, and refined the lowest, which it also tried at 24 other places. Another learned potential climbed from 32 copies of the lowest tops. DFT tried 2 of the lowest paths, and a lower one may exist. Moves between sites and conformers are taken to be faster than the step. One calculator jumped between all these structures, which is the likely cause of any warning on its trajectory's energy.", "known_errors": ["Against 15 barriers of small molecules on Ru, Rh, Ir and NiAl, derived from measurements (three are those of functionals that match molecular beams, one of them RPBE), the mean absolute error was 0.41 eV (46% of the mean size) in rev-vdW-DF2, 0.50 (55%) in r²SCAN+rVV10, 0.35 (39%) in optB88-vdW and 0.16 (18%) in RPBE. On average rev-vdW-DF2 put the 7 from the gas 0.56 eV (77%) too low, the 5 splittings on the surface 0.29 eV (31%) too low and the 3 recombinations 0.28 eV (22%) too high. In rev-vdW-DF2, 29 differences between them of over 0.2 eV (0.87 on average) were 58% off, and 86% had the right sign. So rev-vdW-DF2 missed our pass mark (0.2 eV and 25%, with differences under 50% off and 85% right in sign). RPBE met it. Trends between faces are barely tested. No measured case had a halogen, a precursor or a large ligand, or was on Mo or a silicide.", "In all 26 whole reactions that were checked against tabulated enthalpies (of metal halides, carbonyls and RuO₄), all four methods put the way from the gaseous precursor to the film too far uphill, by a mean 1.6 to 1.9 eV a molecule (47% to 57% of the mean size). Their spread doesn't show this error, and how it's shared among the steps is unknown.", "A random 162 steps were searched again on PET-MAD alone, about three times as hard and from another seed. In rev-vdW-DF2 its top was over 0.1 eV lower (about 14% of a typical barrier) in 24, and that much higher in 11. Only 10 of the lower ones were converged saddles that lead to the products, and those were at most 0.5 eV lower.", "As a test of the program alone, VASP made r²SCAN+rVV10 single points on the same structures for 1099 steps of smaller fragments without spin. Its barriers differed from our DFT code's by a mean 0.004 eV (0.6% of their mean size), and by at most 0.03."], "outcome": "The top is a saddle that was converged on DFT's forces, with a negative curvature along its mode. DFT relaxations from its two sides gave the structures before and after it. Those could stop at 0.05 eV/Å, so either may be a shelf and no true minimum. It's the highest point of a path of several stages, not all of which DFT followed.", "top_above_the_reactants_eV": {"rev-vdW-DF2": 1.49, "r²SCAN+rVV10": 1.52, "optB88-vdW": 1.39, "RPBE": 1.88, "range": "0.49 eV, 31% of their mean size (0.13 eV without RPBE)"}, "reaction_energy_eV": {"rev-vdW-DF2": 1.09, "r²SCAN+rVV10": 0.85, "optB88-vdW": 0.92, "RPBE": 1.26, "range": "0.41 eV, 40% of their mean size (0.24 eV without RPBE)", "signs": "agree"}, "rates": {"about": "By transition-state theory, at kT/h over the highest in free energy of the top and the two sides, with no tunnelling, diffusion or count of equivalent paths. Where two fragments meet, a constant is per site, and is to be multiplied by both coverages. The adsorbate's atoms vibrate harmonically on a rigid slab, with imaginary modes and those under 50 cm⁻¹ raised to that, which understates the entropy of what is loosely bound.", "°C": [200, 300, 400], "forward": {"rev-vdW-DF2_zero_point_change_to_the_top_eV": -0.07, "rev-vdW-DF2_prefactor_over_the_top_at_300_°C_per_s": "3.8e+12", "log10_rate_constant_per_s": {"rev-vdW-DF2": [-2.6, 0.1, 2.0], "r²SCAN+rVV10": [-2.9, -0.2, 1.7], "optB88-vdW": [-1.6, 0.9, 2.7], "RPBE": [-6.8, -3.4, -1.0], "range": [5.2, 4.3, 3.7], "range_without_RPBE": [1.3, 1.1, 1.0]}}, "backward": {"rev-vdW-DF2_zero_point_change_to_the_top_eV": -0.04, "rev-vdW-DF2_prefactor_over_the_top_at_300_°C_per_s": "7.7e+12", "log10_rate_constant_per_s": {"rev-vdW-DF2": [9.0, 9.7, 10.2], "r²SCAN+rVV10": [6.1, 7.3, 8.2], "optB88-vdW": [8.2, 9.1, 9.7], "RPBE": [6.6, 7.7, 8.5], "range": [2.9, 2.4, 2.0], "range_without_RPBE": [2.9, 2.4, 2.0]}}}, "in_rev-vdW-DF2": {"apart": {"Hf(CpH)Cl*": "Hf to 4 Hf and 1 N; C to 1 Hf; Cl to 1 Hf", "HfCl*": "Hf to 4 Hf and 1 N; Cl to 1 Hf", "CpH*": "C to 1 Hf (×4); H to 1 Hf"}, "along_the_path": {"before": {"eV_against_the_top_on_the_structures_mesh": -1.06, "parting_Hf1–C11_Å": 2.36, "bonded": "Hf to 4 Hf and 1 N; C to 1 Hf (×2); Cl to 1 Hf"}, "top": {"eV_against_the_top_on_the_structures_mesh": 0.0, "parting_Hf1–C11_Å": 3.53, "bonded": "Hf to 4 Hf and 1 N; C to 1 Hf (×4); Cl to 1 Hf"}, "after": {"eV_against_the_top_on_the_structures_mesh": -0.32, "parting_Hf1–C11_Å": 4.75, "bonded": "Hf to 4 Hf and 1 N; C to 1 Hf (×4); H to 1 Hf; Cl to 1 Hf"}}, "at_the_top": {"bonds_to_the_slab_Å": {"Hf1–N(s)": [2.12], "Hf1–Hf(s)": [3.07, 3.1, 3.11, 3.11], "C2–Hf(s)": [2.82], "C4–Hf(s)": [2.82], "C6–Hf(s)": [2.42], "C11–Hf(s)": [2.6], "Cl13–Hf(s)": [2.67]}, "own_bonds_Å": {"C2–C4": 1.39, "C4–C6": 1.48, "C6–C8": 1.55, "C2–C11": 1.47, "C8–C11": 1.55, "Hf1–Cl13": 2.44}, "bader_charge_e": -1.11, "bader_charges_e": {"Hf1": 0.76, "C2": -0.16, "C4": -0.17, "C6": -0.33, "C8": -0.01, "C11": -0.34, "Cl13": -0.72}, "work_function_eV": {"clean": 2.87, "with_it": 3.24}, "d_band_centre_of_the_bonded_atoms_when_clean_eV": 1.44, "largest_move_of_a_slab_atom_Å": 0.26, "wavenumbers_cm-1": "125i 53 67 90 95 112 141 155 200 232 270 278 396 546 623 657 722 752 841 848 854 922 964 983 989 1041 1092 1142 1229 1246 1312 1408 1428 2609 2757 2939 2958 3009 3030", "structure_Å": "Hf1 0.00 0.00 2.06; C2 -1.38 -4.78 2.39; H3 -0.76 -5.67 2.56; C4 -2.77 -4.79 2.41; H5 -3.38 -5.67 2.65; C6 -3.31 -3.41 2.33; H7 -4.20 -3.24 2.95; C8 -2.08 -2.56 2.76; H9 -2.13 -1.51 2.35; H10 -2.04 -2.44 3.86; C11 -0.88 -3.41 2.26; H12 0.09 -3.22 2.74; Cl13 1.09 2.11 2.63; Hf(s) -2.03 0.99 -0.03; Hf(s) -0.97 -2.12 0.00; Hf(s) 1.05 2.04 -0.03; Hf(s) 2.06 -1.05 -0.03; N(s) 0.01 -0.03 -0.06; Hf(s) -0.02 -5.03 -0.06; Hf(s) -2.99 -6.07 -0.08; Hf(s) -4.01 -3.08 0.04"}}, "run_times": ["a search for a fragment's poses with the learned potential PET-MAD (93 atoms): 715 s on 16 vCPUs (Intel Xeon).", "a search for a step's saddles with the learned potential PET-MAD (93 atoms): 1,791 s on 16 vCPUs (AMD EPYC).", "rev-vdW-DF2 search for a saddle and its ends in our DFT code, with the learned potential PET-MAD choosing the steps (93 atoms): 897 s on 16 vCPUs (AMD EPYC).", "rev-vdW-DF2 relaxation of a slab in our DFT code (80 atoms): 41 s on 16 vCPUs (AMD EPYC).", "rev-vdW-DF2 single point on a slab in our DFT code, with a search for lower electronic states, 3 runs (80 to 93 atoms): 50 to 1,218 s each on 16 vCPUs (AMD EPYC, Intel Xeon).", "r²SCAN+rVV10 single point on a slab in our DFT code, with a search for lower electronic states, 2 runs (80 to 93 atoms): 185 to 227 s each on 16 vCPUs (AMD EPYC).", "optB88-vdW single point on a slab in our DFT code, with a search for lower electronic states, 2 runs (80 to 93 atoms): 68 to 93 s each on 16 vCPUs (AMD EPYC).", "RPBE single point on a slab in our DFT code, with a search for lower electronic states, 2 runs (80 to 93 atoms): 60 to 61 s each on 16 vCPUs (AMD EPYC).", "searches for saddles and their ends with a learned potential, and not DFT (93 atoms): 24 s on one shared H100.", "rev-vdW-DF2 force constants of an adsorbate by finite differences in our DFT code, 3 runs (93 atoms): 449 to 1,416 s each on 16 vCPUs (AMD EPYC, Intel Xeon)."]}